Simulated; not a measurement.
{"film": "Ni2Si", "face": "δ-Ni₂Si(100)", "precursor": "Ni(EtCp)2", "co_reactants": ["SiH2Cl2"], "abbreviations": {"EtCpH": "1-ethylcyclopentadiene, C7H10", "EtCp": "ethylcyclopentadienyl, C7H9"}, "about": "A calculated cycle of thermal atomic layer deposition (ALD), in growth on one face of the film itself, so it says nothing of nucleation on another material. Its values are calculated, and use a measurement only where they say so. The precursor and the process may never have been tried, and volatility wasn't calculated. * marks an adsorbed species, (g) a gas and (s) a solid. Formulas show which atoms are joined, and no multiple bonds.", "caveat": "In rev-vdW-DF2's tests of this slab with Cl, CO and an adatom, a finer k-mesh than the energies' moved an energy of adsorption by up to 0.007 eV (0.5%), a wider cell (where the site was the same) by 0.009 eV (0.7%), and more held layers by 0.07 eV (5.0%), where the percentages are of those energies' mean size. The film is taken to be this form of the crystal, though it may grow in another, or be amorphous.", "series": ["Thermal ALD on δ-Ni₂Si(100) with SiH2Cl2, in which the metal's precursor changes", "Thermal ALD on δ-Ni₂Si(100) from Ni(EtCp)2, in which the co-reactant changes", "Thermal ALD from Ni(EtCp)2 and SiH2Cl2, in which the film or its face changes"], "conditions": "Ni(EtCp)2 at 10 Pa for 2 s, then SiH2Cl2 at 100 Pa for 10 s, each followed by 5 s in vacuum.", "method": {"slab": "The slab was cut from the crystal at rev-vdW-DF2's lattice (a = 5.016, b = 3.715, c = 7.040 Å), and is 6.9 Å thick, with its lowest 44% of atoms held and Ni outermost. In rev-vdW-DF2 it had the lowest surface energy, by only 1 to 3%, of 57 endings of 9 low-index faces that aren't polar, each in its smallest cell, at chemical potentials midway between those of the film's equilibria with its two neighbouring solids.", "dft": "Plane-wave PAW DFT in our DFT code. Each adsorbed fragment and each step was calculated alone on a slab about 11 to 14 Å wide. Learned potentials proposed poses and paths, and rev-vdW-DF2 gave the structures and the adsorbates' harmonic vibrations. r²SCAN+rVV10, optB88-vdW and RPBE are single points on those. optB88-vdW is close kin to rev-vdW-DF2, so their agreement shows little. RPBE has no dispersion, and can leave a molecule unbound on those structures, which acts as a false barrier to its landing, so its kinetics means little for bulky precursors.", "network": "The steps were listed by rule: the loss of each ligand, the scissions of small fragments, chosen transfers of H and of ligands, and the ways to volatile products. A step outside that list may be faster. A metal complex or silane that any of our cycles doses is taken only in the pose in which it lands, even where a step makes it on the face. Some have a form that is lower by 0.2 to about 2 eV, so such a step can be far too slow. A larger ligand breaks down only by the one or two routes that a rough search with the learned potential PET-MAD found easiest, and takes H in one order. That choice matters: for one Ru precursor, adding other cycles' carbon fragments cut the growth 7 to 600 times, and the precursor's own deposition thousands of times.", "rates": "Harmonic transition-state theory, on the adsorbates' own modes less a saddle's lowest, with those under 50 cm⁻¹ raised to that, and ideal gases with their full entropy. There's no tunnelling, and equivalent paths count once. Diffusion and a molecule's landing in its adsorbed state are assumed to have no barrier. An atom joins or leaves a solid, with no barrier, as a bare adatom. On a flat face a lone one usually lies well above the solid, so the last ligand may leave more easily at a real step or island. A metal atom can also do so with one of the face's O, as at a kink, and in a further run with one halogen. Either can give etching, which may or may not be real. Where DFT's layers of a compound film's own elements, or of Al or Zn, gather into islands, atoms also pass straight between those and the solids, which can speed etching as well as growth, though a step's values are a lone adatom's. Other atoms first have to leave theirs.", "simulation": "Our own mean-field rate equations, with 15 sites a nm² and nothing fitted to measurements, ran from the clean face for up to 100 cycles. Residues can go on building up for thousands, so even a growth that isn't marked as still changing may later fall, or stop. By-products never return, one with a metal, Si or B but no C or H leaves no faster than its vapour pressure in that functional allows (where it isn't also a reactant, and the calculated solids and 100 Pa of O2 can make it up; RPBE's is often many powers of ten above the others', and can give false etching), and the face keeps its structure. In a cycle, residues stay on top and block the face, and a solid that their chemical potentials favour is only noted. The precursor was also run by itself, on the steps that all its cycles on this face share, and once more with its metal's carbides, nitrides, oxides and phosphides free to grow and one atomic layer of the film within reach. Any carbon of its own can also become graphite, with no barrier, in a third such run, and in no other. In those three its own O, and its N except on a nitride, are crowded as its other fragments are. No other solid has a surface of its own, so the model can miss the growth of an oxide that ends a real window. The cycles ended sooner only where they repeated exactly, or were very slow to integrate. Any others are marked as still changing if their deposit varied by over 5% plus 0.005 atoms a nm² in the last 30, unless they swing. A swing's mean can depend on the time steps. The metal and each calculated compound of the film's two elements can grow, with no barrier to nucleation or to mixing, though a bare metal atom reaches a compound only through its pure solid, and one atomic layer of the earlier film can react in each cycle, or in the whole of a reactant's run by itself. Many windows rest on that depth. Si or B that nothing takes up stays adsorbed, so its dose limits itself by assumption. Bare foreign adatoms that are under 1e-20 a site name no solid, unless the face also holds islands of them, or bare carbon chains.", "crowding": "A fragment's binding weakens as in DFT's layers of it, or of one with the same two or more atoms other than H, and steeply beyond the densest, which a small cell can make too sharp for a large ligand. Any other, and NH3, is raised by the layer's spreading pressure times its van der Waals footprint, and if it's volatile by at most its binding. Any attraction in DFT's layers is left out, unless single atoms gather into islands. A gas with a calculated vapour pressure counts as volatile above 1e-4 Pa, a sharp switch that can itself start or stop the growth. Only this cycle's own layers lend their curves, so another cycle on this face may crowd the same fragment differently. A molecule that may lie on top of the layer takes almost no room, so one that evaporates slowly can pile up past a layer. A metal complex's saddle is raised as its reactants are, and any other by the mean of its two sides. There are no hydrogen bonds between unlike species, so NH3 and H2O are hindered too much. In 5678 of our rev-vdW-DF2 calculations of a fragment or a saddle in a layer of another, made after this rule was chosen, the mean rise was 0.52 eV, and 0.80 eV by this rule, whose mean error was 0.50 eV (77% of the rises' mean size). 40% of those layers were of O, CO, Cl or F, and 75% on pure metals. A full layer can jam, since a step's products need their whole size in it, which can give a false lack of growth. Growth can be very sensitive to those sizes: making one residue 7% smaller cut one cycle's a hundredfold, and giving fragments that differ only in H their own sizes, in place of one, moved some onsets by over 200 K, in several functionals alike. The model also assumes that H crowds only H, that bare metal atoms crowd only each other, that a co-reactant's own O, N, halogen, Si, B, Al or Zn species crowd only each other (but for O beside a halide or oxide precursor), and that all the rest crowd each other. In DFT's layers those groups do crowd each other. The assumption stands in for a real layer's defects and for reactions on top of it, so the groups' amounts can add up to more than a real face holds. One further run has a single group. Where a layer was calculated in two cells, and its lone fragment binds more strongly in the wider one than in the narrower, that gain is left out, as is any smaller repulsion."}, "checks_against_measurements": ["This model missed our pass mark against published processes (70% of each outcome right, and temperatures within 50 K, better than guessing their median and 75% in order). So did an earlier version, whose cases guided its changes. It ran at its own doses, on flat faces, and is fitted to no case, but wasn't built blind to any. Growth counted, self-limited or not, at any temperature that the paper tried, unless one foreign solid stayed favoured. The figures are rev-vdW-DF2's. Its new cases are too few for a pass. Of 6 processes that grew the metal, it grew it in 3, but all of those are just old cases with one more dose. In 6 that grew an oxide or a nitride, it grew no metal, but nothing else either. For 7 precursors, its temperatures of decomposition were a mean 219 K from the published ones (42% of the absolute temperature; +162 K with its sign), or 120 K (23%; +40 K) if their carbon can become graphite, against 85 K for guessing their median. Many of the published ones are only upper bounds, and one is disputed. On the old cases, which are no test of the changes, it grew the metal in 19 of the 24 that did (RPBE in 4, and rev-vdW-DF2 in 2 if every adsorbate crowds every other), and wrongly in 3 of the 11 that didn't. It was off by 78 K (16%; +58 K) in 18 lowest reported temperatures of growth, against 47 K for guessing, and by 267 K (50%; +255 K) in 8 of decomposition, or 126 K (24%; +37 K) with graphite, against 86 K. Temperatures outside 50 to 650 °C count as those ends, and without graphite 9 of the 15 precursors didn't decompose below 650 °C. Most of the processes that grew the metal burn the ligands of Ru, Rh or Ir, and none confirms the model's growth from a chloride, or of a silicide or an aluminide.", "Against the tabulated enthalpies of 26 whole reactions of 12 precursors (halides, carbonyls and RuO₄), for each molecule of precursor, the mean absolute error was 1.57 eV (47% of the mean size) in rev-vdW-DF2, 1.59 (47%) in r²SCAN+rVV10, 1.94 (57%) in optB88-vdW and 1.76 (52%) in RPBE. Every one was too far uphill in every method, so the methods' spread doesn't show this error. VASP repeated three of them in all but RPBE, and was a further 0.05 to 0.36 eV uphill (2% to 13% of the error). In rev-vdW-DF2, 93 differences between them of over 0.3 eV (5.1 on average) were 15% off, and 95% had the right sign. So rev-vdW-DF2 missed our pass mark (0.5 eV and 15%). For 3 that burn two precursors' ligands, the mean absolute error was 5.53 eV (8.9% of the mean size) in rev-vdW-DF2, 4.46 (7.1%) in r²SCAN+rVV10, 5.67 (9.1%) in optB88-vdW and 4.88 (7.8%) in RPBE. So rev-vdW-DF2 missed our pass mark (the same).", "Against 15 barriers of small molecules on Ru, Rh, Ir and NiAl, derived from measurements (three are those of functionals that match molecular beams, one of them RPBE), the mean absolute error was 0.41 eV (46% of the mean size) in rev-vdW-DF2, 0.50 (55%) in r²SCAN+rVV10, 0.35 (39%) in optB88-vdW and 0.16 (18%) in RPBE. On average rev-vdW-DF2 put the 7 from the gas 0.56 eV (77%) too low, the 5 splittings on the surface 0.29 eV (31%) too low and the 3 recombinations 0.28 eV (22%) too high. In rev-vdW-DF2, 29 differences between them of over 0.2 eV (0.87 on average) were 58% off, and 86% had the right sign. So rev-vdW-DF2 missed our pass mark (0.2 eV and 25%, with differences under 50% off and 85% right in sign). RPBE met it. Trends between faces are barely tested. No measured case had a halogen, a precursor or a large ligand, or was on Mo or a silicide.", "Against 9 binding energies of H, O and small molecules on Ru, Rh and Ir, derived from measurements, the mean absolute error was 0.33 eV (29% of the mean size) in rev-vdW-DF2, 0.49 (43%) in r²SCAN+rVV10, 0.33 (29%) in optB88-vdW and 0.29 (25%) in RPBE. In rev-vdW-DF2, all of them were too strong. RPBE's error is mostly that of NH₃ and two alkanes, which it binds too weakly or not at all. In rev-vdW-DF2, 7 differences between them of over 0.2 eV (0.61 on average) were 25% off, and 100% had the right sign. So rev-vdW-DF2 missed our pass mark (0.2 eV and 25%, with differences under 50% off and 85% right in sign). Trends between faces are barely tested. No measured case had a halogen, a precursor or a large ligand, or was on Mo or a compound."], "this_network": {"fragments": 77, "steps": {"with a saddle": 99, "with an estimated top": 3, "dropped, since a fragment of theirs falls apart by itself": 1}, "layers": 13}, "how_steps_are_given": "Each functional's list is the reaction energy and the barrier (electronic, in eV), and log10 of the rate constant per second at 200, 300 and 400 °C. All are for the bare face, and count from reactants that lie apart, so crowding changes them. A rate is the constant times each reactant's coverage, and a landing's is for one site at its dose's pressure. The bonds and the prefactor are rev-vdW-DF2's, and the prefactor goes with the electronic barrier at 300 °C. The lists of fastest steps rank only scissions, chosen transfers and desorption, and not additions or most other reverse steps, which may be faster.", "cycle": {"simulation": "rev-vdW-DF2's at 400 °C", "outcome": "self-limited growth, off the film's composition, with solid C favoured; a dose converts or removes nearly all of the main solid within reach, so the amounts may depend on that assumed depth", "its last cycle's balance for each Ni atom, to two figures, without traces but with side reactions, which an endless supply of gas can make huge": "Ni(EtCp)2(g) + 8500 SiH2Cl2(g) → NiSi2(s) + 2 cyclo[C(CCH2)CHCHCHCH](g) + 3.9 SiHCl3(g) + 8500 SiCl2(g) + 8500 H2(g) + 0.15 HCl(g)", "route": "One closed route along that cycle's net flows, for one unit of NiSi2. Others run beside it, so its net reaction needn't be the balance.", "net": {"reaction": "Ni(EtCp)2(g) + 6 SiH2Cl2(g) → NiSi2(s) + 2 cyclo[C(CCH2)CHCHCHCH](g) + 4 SiHCl3(g) + 7 H2(g)", "electronic energy, and free energy at 200, 300 and 400 °C with each gas at 1 bar, in eV": {"rev-vdW-DF2": [3.67, -0.58, -1.28, -1.99], "r²SCAN+rVV10": [4.6, 0.35, -0.35, -1.06], "optB88-vdW": [3.89, -0.36, -1.06, -1.77], "RPBE": [3.7, -0.56, -1.25, -1.96]}, "agreement": "The functionals agree on the sign at 300 °C, where they differ by up to 0.93 eV, or 94% of its mean size.", "by_other_methods": {"about": "Enthalpy at 298 K, partly from measurement. The gases and the solid's free atoms are in each method, in Gaussians, with rev-vdW-DF2's vibrations. The atoms condense by their elements' measured enthalpies of sublimation (CRC Handbook, 2000), and a compound forms from its elements in rev-vdW-DF2. It has no spin–orbit coupling, whose lowering of a heavy atom would put deposition further downhill. No rate or simulation uses it. Against the tabulated enthalpies of 12 reductions of gaseous halides and oxides by H₂, the mean absolute error was 0.46 eV (20% of the mean size) in ωB97M-V, 0.55 (23%) in ωB97M(2) and 0.35 (15%) in CCSD(T). So ωB97M-V missed our pass mark (0.5 eV and 15%). On the 26 reactions by which the slabs' methods were checked, the mean absolute error was 0.72 eV (21% of the mean size) in ωB97M-V, 0.85 (25%) in ωB97M(2) and 0.32 (9.4%) in CCSD(T). On the 3 that burn ligands, the mean absolute error was 1.68 eV (2.7% of the mean size) in ωB97M-V, 1.68 (2.7%) in ωB97M(2) and 0.32 (2.1%) in CCSD(T) (on the 1 that gave a value). No scored case had Rh or Ir. The double hybrid ωB97M(2) can break down on Ni and Co complexes: it gives 4.0 eV for Ni(CO)4 → Ni + 4 CO, over twice CCSD(T)'s 1.9. No scored case had Co.", "enthalpy_at_25_°C_eV": {"ωB97M-V": 3.67, "ωB97M(2)": 4.61}}}, "doses": [{"dose": "Ni(EtCp)2", "sum": "Ni(EtCp)2(g) + Si* → NiSi(s) + 2 cyclo[C(CCH2)CHCHCHCH](g) + 3 H2(g)", "steps": [{"step": "Ni(EtCp)2(g) → Ni(EtCp)2*", "rev-vdW-DF2": [-2.1, 0.0, 3.7, 3.7, 3.6], "r²SCAN+rVV10": [-2.01, 0.0, 3.7, 3.7, 3.6], "optB88-vdW": [-2.1, 0.0, 3.7, 3.7, 3.6], "RPBE": [-0.35, 0.0, 0.2, -0.3, -0.6]}, {"step": "Ni(EtCp)2* → Ni(cyclo[C(CHCH3)CHCHCHCH])(EtCp)* + H*", "rev-vdW-DF2": [-2.4, 0.61, 7.2, 8.1, 8.8], "r²SCAN+rVV10": [-2.62, 0.62, 7.2, 8.1, 8.8], "optB88-vdW": [-2.1, 0.68, 6.5, 7.6, 8.3], "RPBE": [-1.24, 0.57, 7.6, 8.5, 9.1], "bonds_at_the_saddle": "C–H 1.54 Å", "log10_prefactor": 13.5}, {"step": "Ni(cyclo[C(CHCH3)CHCHCHCH])(EtCp)* → Ni(EtCp)* + cyclo[C(CHCH3)CHCHCHCH]*", "rev-vdW-DF2": [-0.22, 7.1, 8.1, 8.8], "r²SCAN+rVV10": [-0.23, 0.54, 7.2, 8.2, 8.8], "optB88-vdW": [-0.23, 0.56, 7.0, 8.0, 8.7], "RPBE": [-0.38, 0.69, 5.6, 6.8, 7.7], "bonds_at_the_saddle": "Ni–C 2.34 Å", "log10_prefactor": 12.9}, {"step": "Ni(EtCp)* → Ni(cyclo[C(CHCH3)CHCHCHCH])* + H*", "rev-vdW-DF2": [-0.26, 0.24, 11.2, 11.5, 11.7], "r²SCAN+rVV10": [-0.21, 0.28, 10.7, 11.1, 11.4], "optB88-vdW": [-0.26, 0.27, 10.8, 11.2, 11.5], "RPBE": [-0.14, 0.32, 10.2, 10.7, 11.0], "bonds_at_the_saddle": "C–H 1.55 Å", "log10_prefactor": 13.5}, {"step": "Ni(cyclo[C(CHCH3)CHCHCHCH])* → Ni* + cyclo[C(CHCH3)CHCHCHCH]*", "rev-vdW-DF2": [0.54, 0.96, 3.2, 4.9, 6.2], "r²SCAN+rVV10": [0.65, 1.02, 2.5, 4.4, 5.7], "optB88-vdW": [0.52, 0.91, 3.7, 5.4, 6.6], "RPBE": [0.48, 0.91, 3.8, 5.4, 6.6], "bonds_at_the_saddle": "Ni–C 2.69 Å", "log10_prefactor": 13.4}, {"step": "cyclo[C(CHCH3)CHCHCHCH]* → cyclo[C(CHCH2)CHCHCHCH]* + H*", "times": "2", "rev-vdW-DF2": [0.17, 0.73, 6.0, 7.1, 8.0], "r²SCAN+rVV10": [0.15, 0.69, 6.4, 7.5, 8.3], "optB88-vdW": [0.19, 0.78, 5.4, 6.7, 7.6], "RPBE": [0.21, 0.81, 5.1, 6.4, 7.4], "bonds_at_the_saddle": "C–H 1.63 Å", "log10_prefactor": 13.6}, {"step": "cyclo[C(CHCH2)CHCHCHCH]* → cyclo[C(CCH2)CHCHCHCH]* + H*", "times": "2", "rev-vdW-DF2": [0.89, 1.1, 2.6, 4.4, 5.7], "r²SCAN+rVV10": [0.88, 1.1, 2.6, 4.4, 5.7], "optB88-vdW": [1.02, 1.2, 1.5, 3.5, 4.9], "RPBE": [0.99, 1.29, 0.6, 2.7, 4.3], "bonds_at_the_saddle": "C–H 1.96 Å", "log10_prefactor": 14.0}, {"step": "cyclo[C(CCH2)CHCHCHCH]* → cyclo[C(CCH2)CHCHCHCH](g)", "times": "2", "rev-vdW-DF2": [3.0, 3.0, -12.3, -6.8, -3.0], "r²SCAN+rVV10": [3.34, 3.34, -15.9, -9.8, -5.6], "optB88-vdW": [2.8, 2.8, -10.2, -5.1, -1.6], "RPBE": [1.36, 1.36, 5.2, 7.6, 9.3], "log10_prefactor": 19.5}, {"step": "2 H* → H2*", "times": "3", "rev-vdW-DF2": [-0.04, 0.4, 9.3, 10.1, 10.7], "r²SCAN+rVV10": [-0.05, 0.37, 9.7, 10.4, 10.9], "optB88-vdW": [-0.09, 0.4, 9.4, 10.2, 10.7], "RPBE": [-0.01, 0.47, 8.7, 9.6, 10.2], "bonds_at_the_saddle": "H–H 1.59 Å", "log10_prefactor": 13.7}, {"step": "H2* → H2(g)", "times": "3", "rev-vdW-DF2": [0.58, 0.58, 9.0, 9.9, 10.6], "r²SCAN+rVV10": [0.73, 0.73, 7.4, 8.6, 9.5], "optB88-vdW": [0.52, 0.52, 9.7, 10.5, 11.1], "RPBE": [0.37, 0.37, 11.2, 11.7, 12.1], "log10_prefactor": 15.0}, {"step": "Ni* → Ni(s)", "reaction_energy_eV": {"rev-vdW-DF2": -0.06, "r²SCAN+rVV10": -0.2, "optB88-vdW": -0.02, "RPBE": 0.08}}, {"step": "Ni(s) + Si* → NiSi(s)", "reaction_energy_eV": {"rev-vdW-DF2": -0.54, "r²SCAN+rVV10": -0.59, "optB88-vdW": -0.5, "RPBE": -0.42}}]}, {"dose": "SiH2Cl2", "sum": "NiSi(s) + 6 SiH2Cl2(g) → NiSi2(s) + 4 SiHCl3(g) + 4 H2(g) + Si*", "steps": [{"step": "SiH2Cl2(g) → SiH2Cl2*", "times": "6", "rev-vdW-DF2": [-1.85, 0.0, 4.9, 4.9, 4.8], "r²SCAN+rVV10": [-2.15, 0.0, 4.9, 4.9, 4.8], "optB88-vdW": [-1.72, 0.0, 4.9, 4.9, 4.8], "RPBE": [-1.02, 0.0, 4.9, 4.9, 4.8]}, {"step": "SiH2Cl2* → SiHCl2* + H*, with no saddle by assumption", "times": "6", "note": "Many starts of SiH2Cl2* fell apart as they relaxed on the learned potential PET-MAD, so the simulation lets it split and rejoin with no saddle, beside any path that has one. DFT didn't test that.", "reaction_energy_eV": {"rev-vdW-DF2": -0.21, "r²SCAN+rVV10": -0.29, "optB88-vdW": -0.08, "RPBE": -0.07}}, {"step": "SiHCl2* → SiHCl* + Cl*", "times": "2", "rev-vdW-DF2": [-0.06, 0.22, 10.5, 10.9, 11.2], "r²SCAN+rVV10": [-0.02, 0.26, 10.1, 10.5, 10.9], "optB88-vdW": [-0.06, 0.24, 10.3, 10.7, 11.0], "RPBE": [-0.05, 0.22, 10.5, 10.9, 11.2], "bonds_at_the_saddle": "Cl–Si 2.51 Å", "log10_prefactor": 12.8}, {"step": "SiHCl2* → SiCl2* + H*", "times": "4", "rev-vdW-DF2": [0.21, 0.25, 11.1, 11.5, 11.8], "r²SCAN+rVV10": [0.3, 0.3, 10.5, 11.1, 11.4], "optB88-vdW": [0.22, 0.27, 10.9, 11.3, 11.7], "RPBE": [0.19, 0.25, 11.1, 11.5, 11.9], "bonds_at_the_saddle": "Si–H 2.29 Å", "log10_prefactor": 13.7}, {"step": "SiHCl* → SiCl* + H*", "times": "2", "rev-vdW-DF2": [0.13, 0.24, 11.1, 11.5, 11.8], "r²SCAN+rVV10": [0.31, 0.31, 10.4, 11.0, 11.4], "optB88-vdW": [0.12, 0.28, 10.7, 11.2, 11.5], "RPBE": [-0.11, 0.21, 11.4, 11.8, 12.0], "bonds_at_the_saddle": "Si–H 2.22 Å", "log10_prefactor": 13.6}, {"step": "SiCl* → Cl* + Si*", "times": "2", "rev-vdW-DF2": [-0.21, 0.32, 8.9, 9.5, 9.9], "r²SCAN+rVV10": [-0.26, 0.32, 9.0, 9.6, 10.0], "optB88-vdW": [-0.17, 0.35, 8.6, 9.2, 9.7], "RPBE": [0.03, 0.52, 6.8, 7.8, 8.4], "bonds_at_the_saddle": "Si–Cl 2.28 Å", "log10_prefactor": 12.3}, {"step": "SiCl2* + Cl* → SiCl3*", "times": "4", "rev-vdW-DF2": [0.22, 0.44, 7.8, 8.7, 9.2], "r²SCAN+rVV10": [0.31, 0.43, 7.9, 8.7, 9.3], "optB88-vdW": [0.08, 0.44, 7.7, 8.6, 9.2], "RPBE": [0.03, 0.42, 8.0, 8.8, 9.3], "bonds_at_the_saddle": "Si–Cl 2.92 Å", "log10_prefactor": 12.5}, {"step": "SiCl3* + H* → SiHCl3*, with no saddle by assumption", "times": "4", "note": "Many starts of SiHCl3* fell apart as they relaxed on the learned potential PET-MAD, so the simulation lets it split and rejoin with no saddle, beside any path that has one. DFT didn't test that.", "reaction_energy_eV": {"rev-vdW-DF2": 0.25, "r²SCAN+rVV10": 0.22, "optB88-vdW": 0.24, "RPBE": 0.23}}, {"step": "SiHCl3* → SiHCl3(g)", "times": "4", "rev-vdW-DF2": [1.57, 1.57, 0.3, 3.1, 5.0], "r²SCAN+rVV10": [1.81, 1.81, -2.3, 1.0, 3.2], "optB88-vdW": [1.52, 1.52, 0.9, 3.6, 5.4], "RPBE": [0.62, 0.62, 10.4, 11.4, 12.1], "log10_prefactor": 16.9}, {"step": "NiSi(s) + Si* → NiSi2(s)", "reaction_energy_eV": {"rev-vdW-DF2": 0.44, "r²SCAN+rVV10": 0.28, "optB88-vdW": 0.45, "RPBE": 0.49}}, {"step": "2 H* → H2*", "times": "4", "values": "as above"}, {"step": "H2* → H2(g)", "times": "4", "values": "as above"}]}]}, "competing_reactions": {"fastest_steps_of_each_reactant_and_ligand": {"Ni(EtCp)2*": [{"step": "Ni(EtCp)2* → Ni(cyclo[C(CHCH3)CHCHCHCH])(EtCp)* + H*", "values": "as above"}, {"step": "Ni(EtCp)2* → Ni(EtCp)* + (EtCp)*", "note": "Its top isn't a converged saddle, but is held where a learned potential's was.", "rev-vdW-DF2": [-2.55, 0.74, 5.6, 6.7, 7.5], "r²SCAN+rVV10": [-2.76, 0.74, 5.5, 6.6, 7.5], "optB88-vdW": [-2.36, 0.83, 4.7, 5.9, 6.8], "RPBE": [-1.74, 1.31, -0.5, 1.6, 3.2], "log10_prefactor": 13.2}, {"step": "Ni(EtCp)2* + H* → Ni(EtCp)* + EtCpH*", "note": "Its top isn't a converged saddle, but is held where a learned potential's was.", "rev-vdW-DF2": [-2.79, 3.0, 4.7, 5.9], "r²SCAN+rVV10": [-2.98, 0.92, 3.5, 5.1, 6.2], "optB88-vdW": [-2.66, 1.03, 2.3, 4.1, 5.4], "RPBE": [-1.97, 1.28, -0.3, 1.9, 3.5], "log10_prefactor": 13.2}, {"step": "Ni(EtCp)2* → Ni(EtCp)2(g)", "rev-vdW-DF2": [2.1, 2.1, -2.2, 1.6, 4.2], "r²SCAN+rVV10": [2.01, 2.01, -1.2, 2.4, 5.0], "optB88-vdW": [2.1, 2.1, -2.1, 1.6, 4.3], "RPBE": [0.35, 0.35, 13.0, 13.1, 13.1], "log10_prefactor": 20.1}], "SiH2Cl2*": [{"step": "SiH2Cl2* → SiHCl2* + H*", "rev-vdW-DF2": [-0.21, 0.05, 12.6, 12.6, 12.7], "r²SCAN+rVV10": [-0.29, 0.08, 12.3, 12.4, 12.5], "optB88-vdW": [-0.08, 0.08, 12.3, 12.4, 12.5], "RPBE": [-0.07, 0.08, 12.3, 12.4, 12.5], "bonds_at_the_saddle": "Si–H 2.07 Å", "log10_prefactor": 13.1}, {"step": "SiH2Cl2* → SiH2Cl* + Cl*", "rev-vdW-DF2": [0.57, 6.9, 7.9, 8.6], "r²SCAN+rVV10": [-0.66, 0.66, 5.9, 7.1, 8.0], "optB88-vdW": [-0.45, 0.6, 6.6, 7.6, 8.4], "RPBE": [-0.37, 0.69, 5.6, 6.8, 7.7], "bonds_at_the_saddle": "Cl–Si 2.90 Å", "log10_prefactor": 12.9}, {"step": "SiH2Cl2* → SiH2Cl2(g)", "rev-vdW-DF2": [1.85, 1.85, -2.7, 0.7, 3.0], "r²SCAN+rVV10": [2.15, 2.15, -5.9, -2.0, 0.7], "optB88-vdW": [1.72, 1.72, -1.4, 1.7, 3.9], "RPBE": [1.02, 1.02, 6.1, 7.9, 9.2], "log10_prefactor": 16.9}], "(EtCp)*": [{"step": "(EtCp)* → cyclo[C(CHCH3)CHCHCHCH]* + H*", "rev-vdW-DF2": [-0.07, 8.4, 9.2, 9.7], "r²SCAN+rVV10": [-0.08, 0.54, 8.5, 9.3, 9.8], "optB88-vdW": [0.04, 0.67, 7.2, 8.2, 8.9], "RPBE": [0.12, 0.76, 6.1, 7.3, 8.1], "bonds_at_the_saddle": "C–H 1.67 Å", "log10_prefactor": 14.0}]}, "the_precursor_alone": {"about": "One dose and purge of the precursor on the clean face at 400 °C, in rev-vdW-DF2's simulation.", "gases_given_off_less_taken_up_per_nm2": {"H2(g)": 210, "cyclo[C(CCH2)CHCHCHCH](g)": 140, "Ni(EtCp)2(g)": -71, "cyclo[C(CHCH3)CHCHCHCH](g)": 2.8, "C2H2(g)": 0.036, "CH3CCH(g)": 0.0056}, "left_on_each_nm2": {"Ni*": 3.9, "cyclo[C(C)CHCHCHCH]*": 2.5, "CHCC*": 0.48, "C2*": 0.24, "CHCHC*": 0.087}, "one_of_its_routes": "Ni(EtCp)2(g) → Ni(s) + 2 cyclo[C(CCH2)CHCHCHCH](g) + 3 H2(g)", "steps": [{"step": "Ni(EtCp)2(g) → Ni(EtCp)2*", "values": "as above"}, {"step": "Ni(EtCp)2* → Ni(cyclo[C(CHCH3)CHCHCHCH])(EtCp)* + H*", "values": "as above"}, {"step": "Ni(cyclo[C(CHCH3)CHCHCHCH])(EtCp)* → Ni(EtCp)* + cyclo[C(CHCH3)CHCHCHCH]*", "values": "as above"}, {"step": "Ni(EtCp)* → Ni(cyclo[C(CHCH3)CHCHCHCH])* + H*", "values": "as above"}, {"step": "Ni(cyclo[C(CHCH3)CHCHCHCH])* → Ni* + cyclo[C(CHCH3)CHCHCHCH]*", "values": "as above"}, {"step": "cyclo[C(CHCH3)CHCHCHCH]* → cyclo[C(CHCH2)CHCHCHCH]* + H*", "times": "2", "values": "as above"}, {"step": "cyclo[C(CHCH2)CHCHCHCH]* → cyclo[C(CCH2)CHCHCHCH]* + H*", "times": "2", "values": "as above"}, {"step": "cyclo[C(CCH2)CHCHCHCH]* → cyclo[C(CCH2)CHCHCHCH](g)", "times": "2", "values": "as above"}, {"step": "2 H* → H2*", "times": "3", "values": "as above"}, {"step": "H2* → H2(g)", "times": "3", "values": "as above"}, {"step": "Ni* → Ni(s)", "values": "as above"}]}, "by_thermodynamics": {"about": "Each reactant's most favourable overall reaction by itself or with the film, whatever its rate, among the calculated solids and this network's gases, by rev-vdW-DF2's free energy at 300 °C.", "Ni(EtCp)2": {"reaction": "12/7 Ni2Si(s) + Ni(EtCp)2(g) → 1/7 Ni31Si12(s) + 19/2 C(s) + 9/2 CH4(g)", "electronic energy, and free energy at 200, 300 and 400 °C with each gas at 1 bar, in eV": {"rev-vdW-DF2": [-5.95, -8.02, -8.39, -8.75], "r²SCAN+rVV10": [-5.75, -7.82, -8.19, -8.55], "optB88-vdW": [-6.09, -8.16, -8.53, -8.89], "RPBE": [-5.02, -7.09, -7.47, -7.82]}, "agreement": "The functionals agree on the sign at 300 °C, where they differ by up to 1.06 eV, or 13% of its mean size."}, "SiH2Cl2": {"reaction": "1/2 Ni2Si(s) + SiH2Cl2(g) → NiSi(s) + 1/2 SiCl4(g) + H2(g)", "electronic energy, and free energy at 200, 300 and 400 °C with each gas at 1 bar, in eV": {"rev-vdW-DF2": [-0.29, -0.46, -0.48, -0.51], "r²SCAN+rVV10": [-0.25, -0.42, -0.45, -0.48], "optB88-vdW": [-0.22, -0.4, -0.42, -0.45], "RPBE": [-0.11, -0.28, -0.31, -0.34]}, "agreement": "The functionals agree on the sign at 300 °C, where they differ by up to 0.17 eV, or 41% of its mean size."}}, "decomposition_in_the_gas": {"method": "Single points in Gaussian bases in our DFT code, on PBE0-D3(BJ) structures, for the single steps that a search with the learned potential OrbMol-v2 found likeliest. Saddles have transition-state theory's rates, and bonds that break without one a ceiling, from rejoining at every collision. The rates are for 10 Pa of the vapour in 100 Pa of N2, and are forward ones alone, so less is lost where the products rejoin. Surfaces, chains and routes of several steps aren't counted, and can be far faster. Against 5 measured rates of silanes' and aluminium alkyls' eliminations at high pressure, the rates were off by a mean factor of 18.1 in ωB97M-V, 19.8 in PBE0-D3(BJ) and 86.0 in r²SCAN-D4. As free-energy barriers, in ωB97M-V, 8 differences between them of over 0.2 eV (0.68 on average) were 29% off, and 100% had the right sign. So ωB97M-V missed our pass mark (tenfold, with differences under 50% off and 85% right in sign). No transition metal's rate was checked, nor the slowing at low pressure. These rates aren't in the simulation.", "Ni(EtCp)2": {"fastest_at_400_°C": "Ni(EtCp)2 → NiH(EtCp) + cyclo[C(CHCH3)CHCHCHCH]", "log10 of a ceiling on the calculated channels' forward rate per second at 200, 300 and 400 °C": {"ωB97M-V": [-12.8, -8.1, -4.6], "PBE0-D3(BJ)": [-11.4, -7.0, -3.7], "r²SCAN-D4": [-8.5, -4.0, -0.8], "ωB97M(2)": [-11.2, -6.0, -2.4]}}, "SiH2Cl2": {"fastest_at_400_°C": "SiH2Cl2 → SiHCl + HCl", "log10 of the calculated channels' forward rate per second at 200, 300 and 400 °C": {"ωB97M-V": [-18.9, -13.3, -9.4], "PBE0-D3(BJ)": [-17.4, -12.1, -8.4], "r²SCAN-D4": [-18.2, -12.7, -8.9], "ωB97M(2)": [-19.7, -14.0, -10.0], "CCSD(T)": [-19.3, -13.6, -9.7]}}}}, "simulated_growth": {"about": "Simulated every 25 °C. Growth is the metal's atoms a nm² in the last cycle, and counts from 0.15. It's unlimited, as in chemical vapour deposition, if it's over 30 or if a dose of the precursor by itself still deposits over a quarter as much after 200 to 1,900 s of it, on the shared steps, which lack any traps or routes that this cycle's add. That deposit may then still be changing, by tenfold or more. What one reactant deposits otherwise is named at about that share, and etching is a net loss of the metal. Such rates assume an endless supply of gas. Self-limited growth needn't be saturated, since the cycle may clear the residues that stop a reactant by itself. A window is where growth is self-limited, the metal's share of the deposit is within 9 at.% of the film's, the precursor doesn't go on depositing with its residues, and no foreign solid is named. One is named only if it's favoured at the end of every dose (in unlimited growth, of the precursor's), among the elements and the incomplete set of compounds, nearly all binary, that were calculated. The face also has to hold over one atom a nm² of each of its foreign elements, even if only in whole ligands, so a solid may be favoured within a window too. Of several, the one that gains most for each of its atoms is named, though another may be more stable. Where the cycles swing, and no solid passes that test in all of them, one that passes it in over half of them is named. Wherever growth passed those tests as self-limited, up to five cycles were also run with the precursor's dose 100 times as long, and likewise with that of any co-reactant with Al or Zn. The precursor's part of a deposit is its metal, and that co-reactant's is all the rest. Unless that part was then under 4.5 atoms a nm², or under 7.5 times the usual growth, whole runs followed with the dose 10 and 100 times as long, and one that swings gives its mean. A rise from one length to the next is steep if each usual dose's length adds over 0.15 atoms a nm², and over a quarter of the usual growth. Growth doesn't count as self-limited where that part passes 45 atoms a nm² (80 for the precursor on a metal, with a co-reactant of Si or B, or with one of Al or Zn where the precursor alone deposits under 0.15) with or after a steep rise, even if it then levels off. Where the hundredfold dose gave under 45, but over 13.5 and over 22.5 times the usual growth, a dose 1,000 times as long was run too, which counts only if its own rise is steep. All those runs start from the clean face, which a longer dose can poison sooner, so a rise can be missed. The amounts are given up to 400 °C, and not for the further runs. All four functionals put every checked deposition from a halide, a carbonyl or RuO4 too far uphill, by about half of its enthalpy's mean size, so a lack of growth, or etching, may be false even where they agree.", "doubt": "Any metal from the precursor by itself grows at this compound face's rates, though it would soon cover the face, so such growth may be false. At 600 to 625 °C in rev-vdW-DF2 the deposit rises in step with the precursor's dose, though the precursor alone deposits almost nothing. That run has only the shared steps, and may crowd the precursor's own O, N or Si differently, so either result may be false. The precursor's carbon has no sink in the model's main runs, so any that stays shuts the face, and limits the growth by assumption. A lack of deposition by the precursor alone, or a window's upper end, is therefore no sign that it's stable. In the other limit, if its carbon can also become graphite with no barrier, which may be too easy, the precursor alone first goes on depositing at 225 °C in rev-vdW-DF2. Only bare C atoms and chains become graphite, so any other fragments can jam the face, and delay that by over 100 K. Growth counts as self-limited at 400 to 500 °C in rev-vdW-DF2, though it's unlimited at a lower temperature. Only thresholds tell the two apart, so it may still rise in step with the dose. In rev-vdW-DF2 at 375 to 400 °C a dose converts or removes nearly all of the main solid in the one layer within reach, so with a deeper reach it might go on.", "rev-vdW-DF2": {"°C": [100, 150, 200, 250, 300, 350, 400], "Ni in a cycle": [0.042, 0.11, 0.24, 0.39, 2.6, 12], "Si in a cycle": [0.083, 0.22, 0.45, 0.98, 0.74, 5.2, 24], "Ni from the precursor alone, with no sink for its carbon": [0, 0.02, 0.13, 0.64, 0.35, 1.6, 0.48], "Ni from the precursor alone, if its residues can form solids, and its carbon graphite, with no barrier": [0, 0.02, 0.13, 0.7, 0.17, 1.5, 8.3], "atoms a nm² in a cycle with longer doses of Ni(EtCp)2": {"400 °C, where a longer dose's amounts are still changing": {"times as long": [1, 10, 100], "Ni": [12, 32, 34], "Si": [24, 64, 68]}}, "still_changing_in_the_last_cycle": "250 to 300 and 400 °C", "C left in broken ligands by its first dose": [17, 18, 16, 15, 14, 15, 17], "at_150_°C_where_the_cycles_give_no_growth": {"left_on_each_nm2": {"SiCl*": 5.1, "Si*": 4.8, "cyclo[C(CHCH2)CHCHCHCH]*": 2.2, "cyclo[C(CCH2)CHCHCHCH]*": 0.094}}}, "r²SCAN+rVV10": {"outcomes": {"50 to 75 °C": "no growth of Ni2Si", "100 to 475 °C": "no growth of Ni2Si, with solid SiC favoured", "500 °C": "no growth of Ni2Si, with solid C favoured", "525 to 600 °C": "self-limited growth, off the film's composition, with solid C favoured", "625 to 650 °C": "self-limited growth, off the film's composition, with solid SiC favoured"}, "°C": [100, 150, 200, 250, 300, 350, 400], "Ni in a cycle": [0, 0, 0.026, 0, 0.005, 0.02, 0.0066], "Si in a cycle": [0, 0.0084, 0.052, 0.0082, 0.01, 0.04, 0.013], "Ni from the precursor alone, with no sink for its carbon": [0.0061, 0, 0, 0.021, 0, 0, 0], "Ni from the precursor alone, if its residues can form solids, and its carbon graphite, with no barrier": [0.0061, 0, 0, 0.024, 0, 0, 0], "still_changing_in_the_last_cycle": "225 to 250 and 375 to 400 °C", "C left in broken ligands by its first dose": [16, 16, 16, 16, 16, 18, 18], "at_400_°C_where_the_cycles_give_no_growth": {"left_on_each_nm2": {"Si*": 15, "cyclo[CCCHCHCH]*": 3.7, "CHCHC*": 0.51, "cyclo[C(C)CHCHCHCH]*": 0.073}, "most_limiting_step": "Ni(EtCp)2* → Ni(cyclo[C(CHCH3)CHCHCHCH])(EtCp)* + H*, in the dose and purge of Ni(EtCp)2. Its barrier on the bare face is 0.62 eV. Made ten times faster both ways, it raises the growth a few cycles later from 0.0063 to 0.019, the most of 37 tried that pile up no residue. Over the last 20 of 200 more cycles the mean growth is 0.015 with that haste, and 0.0049 without."}}, "optB88-vdW": {"outcomes": {"50 to 125 °C": "no growth of Ni2Si", "150 to 175 °C": "no growth of Ni2Si, with solid SiC favoured", "200 °C": "unlimited growth, off the film's composition, with solid C favoured", "225 °C": "unlimited growth, off the film's composition, with solid C favoured; a dose converts or removes nearly all of the main solid within reach, so the amounts may depend on that assumed depth", "250 to 350 °C": "unlimited growth, off the film's composition, with solid C favoured", "375 to 525 °C": "unlimited growth, off the film's composition, with solid C favoured; a dose converts or removes nearly all of the main solid within reach, so the amounts may depend on that assumed depth", "550 to 625 °C": "unlimited growth, off the film's composition, with solid C favoured; a dose converts or removes nearly all of the main solid within reach, so the amounts may depend on that assumed depth; the precursor by itself deposits more if its residues can form Ni3C (which is unstable to its elements at 300 °C, and so stands for an impure film)", "650 °C": "unlimited growth, off the film's composition, with solid C favoured; the precursor by itself deposits more if its residues can form Ni3C (which is unstable to its elements at 300 °C, and so stands for an impure film)"}, "°C": [100, 150, 200, 250, 300, 350, 400], "Ni in a cycle": [0.0051, 0.04, 0.27, 1.2, 2.5, 4.2, 55], "Si in a cycle": [0.011, 0.07, 0.38, 1.8, 4.4, 8.1, 110], "Ni from the precursor alone, with no sink for its carbon": [0, 0, 0.13, 1.1, 4.0, 2.6, 26], "Ni from the precursor alone, if its residues can form solids, and its carbon graphite, with no barrier": [0, 0, 0.13, 1.1, 4.2, 3.0, 38], "still_changing_in_the_last_cycle": "300 °C", "C left in broken ligands by its first dose": [18, 18, 18, 16, 14, 14, 12], "at_175_°C_where_the_cycles_give_no_growth": {"left_on_each_nm2": {"Si*": 7.1, "SiCl*": 3.9, "cyclo[C(CHCH2)CHCHCHCH]*": 2.3, "cyclo[C(CCH2)CHCHCHCH]*": 0.054}, "most_limiting_step": "cyclo[C(CHCH3)CHCHCHCH]* → cyclo[C(CHCH3)CHCHCHCH](g), in the dose and purge of SiH2Cl2. Its barrier on the bare face is 2.57 eV. Made ten times faster both ways, it raises the growth a few cycles later from 0.12 to 0.36, the most of 18 tried that pile up no residue. Over the last 20 of 200 more cycles the mean growth is 0.36 with that haste, and 0.12 without."}}, "RPBE": {"outcomes": {"50 to 650 °C": "no growth of Ni2Si"}, "°C": [100, 150, 200, 250, 300, 350, 400], "Ni in a cycle": [0, 0, 0, 0, 0, 0, 0], "Si in a cycle": [0, 0, 0, 0, 0.0052, 0.006, 0.0084], "Ni from the precursor alone, with no sink for its carbon": [0, 0, 0, 0, 0, 0, 0], "Ni from the precursor alone, if its residues can form solids, and its carbon graphite, with no barrier": [0, 0, 0, 0, 0, 0, 0], "still_changing_in_the_last_cycle": "575 to 650 °C", "C left in broken ligands by its first dose": [0, 0, 0, 0, 0, 0, 0], "at_400_°C_where_the_cycles_give_no_growth": {"left_on_each_nm2": {"Si*": 12}, "most_limiting_step": "Ni(EtCp)2* → Ni(cyclo[C(CHCH3)CHCHCHCH])(EtCp)* + H*, in the dose and purge of Ni(EtCp)2. Its barrier on the bare face is 0.57 eV. Made ten times faster both ways, it raises the growth a few cycles later from 0.00071 to 0.0071, the most of 18 tried that pile up no residue. Over the last 20 of 200 more cycles the mean growth is 0.0071 with that haste, and 0.00071 without."}}, "rev-vdW-DF2, if every adsorbate crowds every other": {"50 to 150 °C": "no growth of Ni2Si", "175 °C": "self-limited growth, off the film's composition", "200 to 225 °C": "unlimited growth, off the film's composition, with solid C favoured", "250 °C": "unlimited growth, off the film's composition", "275 to 350 °C": "no growth of Ni2Si", "375 °C": "no growth of Ni2Si, with solid SiC favoured", "400 °C": "no growth of Ni2Si", "425 to 475 °C": "no growth of Ni2Si, with solid SiC favoured", "500 to 550 °C": "no growth of Ni2Si", "575 to 650 °C": "no growth of Ni2Si; the precursor by itself deposits more if its residues can form Ni3C (which is unstable to its elements at 300 °C, and so stands for an impure film)"}, "rev-vdW-DF2, if a metal atom can join or leave the film with one halogen, as at a kink": {"50 to 100 °C": "no growth of Ni2Si", "125 to 150 °C": "no growth of Ni2Si, with solid SiC favoured", "175 to 250 °C": "unlimited growth, off the film's composition, with solid C favoured", "275 °C": "unlimited growth, off the film's composition, with solid C favoured; the precursor by itself deposits more if its residues can form Ni3C (which is unstable to its elements at 300 °C, and so stands for an impure film)", "300 to 350 °C": "unlimited growth, off the film's composition, with solid C favoured", "375 °C": "unlimited growth, off the film's composition, with solid C favoured; a dose converts or removes nearly all of the main solid within reach, so the amounts may depend on that assumed depth", "400 to 500 °C": "self-limited growth, off the film's composition, with solid C favoured; a dose converts or removes nearly all of the main solid within reach, so the amounts may depend on that assumed depth", "525 to 550 °C": "unlimited growth, off the film's composition, with solid C favoured; a dose converts or removes nearly all of the main solid within reach, so the amounts may depend on that assumed depth; the precursor by itself deposits more if its residues can form Ni3C (which is unstable to its elements at 300 °C, and so stands for an impure film)", "575 °C": "growth, off the film's composition; a dose converts or removes nearly all of the main solid within reach, so the amounts may depend on that assumed depth; the deposit rises steeply with a longer dose of Ni(EtCp)2, to several layers; the precursor by itself deposits more if its residues can form Ni3C (which is unstable to its elements at 300 °C, and so stands for an impure film)", "600 to 625 °C": "growth, off the film's composition; a dose converts or removes nearly all of the main solid within reach, so the amounts may depend on that assumed depth; the deposit rises steeply with a longer dose of Ni(EtCp)2, to several layers", "650 °C": "unlimited growth, off the film's composition, with solid C favoured; a dose converts or removes nearly all of the main solid within reach, so the amounts may depend on that assumed depth"}}, "one_simulated_cycle": {"about": "Cycle 100 of rev-vdW-DF2's simulation at 400 °C, on each nm². Only the largest amounts are given.", "doses": [{"dose": "Ni(EtCp)2", "gases_given_off_less_taken_up": {"H2(g)": 36, "cyclo[C(CCH2)CHCHCHCH](g)": 24, "Ni(EtCp)2(g)": -12, "cyclo[C(CHCH3)CHCHCHCH](g)": 0.15, "C2H2(g)": 0.014}, "left_after_its_purge": {"Si*": 7.9, "cyclo[CCCHCHCH]*": 2.1, "cyclo[C(C)CHCHCHCH]*": 1.4, "CHCHC*": 0.066}, "change_in_solids": {"NiSi(s)": 17, "NiSi2(s)": -5.0, "Ni3Si2(s)": 0.12, "Ni2Si(s)": 0.045}}, {"dose": "SiH2Cl2", "gases_given_off_less_taken_up": {"SiH2Cl2(g)": -100000, "H2(g)": 100000, "SiCl2(g)": 100000, "SiHCl3(g)": 47, "HCl(g)": 1.8, "C2H4(g)": 0.07, "C2H2(g)": 0.047}, "left_after_its_purge": {"Si*": 15, "cyclo[CCCHCHCH]*": 2.1, "cyclo[C(C)CHCHCHCH]*": 1.4, "CHCHC*": 0.057, "C2*": 0.055}, "change_in_solids": {"NiSi2(s)": 17, "NiSi(s)": -17, "Ni3Si2(s)": -0.12, "Ni2Si(s)": -0.045}}]}, "simulated_window_up_to_400_°C": {"rev-vdW-DF2": "none", "r²SCAN+rVV10": "none", "optB88-vdW": "none", "RPBE": "none", "agreement": "No functional has one.", "rev-vdW-DF2, if every adsorbate crowds every other": "none", "rev-vdW-DF2, if a metal atom can join or leave the film with one halogen, as at a kink": "none", "self-limited growth, without the window's other conditions": {"rev-vdW-DF2": "400 °C", "r²SCAN+rVV10": "none", "optB88-vdW": "none", "RPBE": "none"}}}